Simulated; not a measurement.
{"material": "Ag(111) on N-ended Ti₃AlN(001) (antiperovskite structure)", "family": "metal films on conducting carbides and nitrides", "design": {"metal": "Ag(111)", "substrate": "Ti3AlN(001):N"}, "interface": "Ag(111) on N-ended Ti₃AlN(001) (antiperovskite structure)", "metal_structure": "fcc", "model": "A clean film on a clean face, at 0 K. It is strained to a common cell with at least six of its atoms to a layer, and never to a smaller one or a multiple of that, even where the two lattices match, so it usually meets the face at many different sites. The work of adhesion is the work to part them, or twice the metal's surface energy if that is less. The contact angle follows from it by the Young–Dupré equation.", "method": "r²SCAN+rVV10 with PAW at 450 eV, in the DFT code. The learned potential PET-MAD searched for the face's reconstruction and the film's placing, and DFT relaxed the lowest that it found, with the ceramic's lower half held and the film's outer layers rigid. There is no dipole correction. Each material's crystal and surface energy, and an insulator's band edges, were calculated once beforehand, and aren't among this design's timed runs.", "check_against_measurements": {"summary": "The work of adhesion was compared with published wetting, mostly read at second hand (Samsonov 1980, Xiao 1996, Nicholas 1998, Frage 2002, and others). Nearly all is of liquid drops, whose works were divided by 0.78, the median ratio of the liquids' measured tensions to the calculated surface energies. Only six pairs on these crystals were scored, too few for a verdict. Changes between Ag, Cu, Co and Ni on TiN were 0.89 J/m² off, against 1.68 for predicting none. The one change of substrate was 2.7 J/m² off, against a single doubtful angle for Co on ZrN, so the least change is supported only for a change of metal. On TiN and TiC, Ag, Cu, Co and Sn came out 0.5 to 1.2 J/m² too high. Pairs that reacted in the laboratory or were disputed were left out, though some are allowed here, such as Co on TiC. The angle was not scored, and the height is unchecked. Those six are all on the rock salt structure. Two that were found later, Cu on Mo₂C and Ag on Ti₂SnC, were missed by 0.1 and 0.2 J/m². The second was calculated to wet fully, so its value is just twice silver's surface energy. The other structures are unchecked, as are films of Sb, Bi and compounds.", "properties": {"work of adhesion": {"bar": "missed, with an error in a change of 1.30 J/m² where at most 0.45 was allowed, on 4 independent changes where 8 were needed", "least_change_taken_as_resolved": "1.5 J/m²"}}}, "warnings": ["This face's ending names its highest atoms, or an ionic crystal's highest cation, which needn't make up its whole outer plane."], "work_of_adhesion_J_per_m2": 1.88, "work_to_part_J_per_m2": 1.88, "work_to_part_before_sides_relax_J_per_m2": 2.57, "work_to_part_by_PET_MAD_J_per_m2": 1.63, "given_back_as_sides_relax_J_per_m2": {"film": 0.04, "ceramic": 0.65}, "contact_angle_degrees": 59, "metal_surface_energy_J_per_m2": 1.24, "ceramic_surface_energy_mean_of_both_faces_J_per_m2": 2.02, "first_layer_above_highest_ceramic_atom_angstrom": 2.42, "first_layer_to_nearest_ceramic_atom": {"Ag–Ti": {"least_angstrom": 2.76, "mean_angstrom": 2.84, "film_atoms": 12, "film_atoms_near_the_least": 12, "near_means_within_angstrom": 0.35}, "Ag–Al": {"least_angstrom": 4.58, "mean_angstrom": 4.98, "film_atoms": 12, "film_atoms_near_the_least": 4, "near_means_within_angstrom": 0.35}, "Ag–N": {"least_angstrom": 2.72, "mean_angstrom": 3.13, "film_atoms": 12, "film_atoms_near_the_least": 5, "near_means_within_angstrom": 0.35}}, "in_the_top_angstrom_of_a_cell_of_the_bare_face": "1 N and 2 Ti", "area_angstrom2": 84.2, "film_principal_strains": [0.0072, -0.0308], "angle_as_laid_between_film_shortest_in_plane_bond_and_face_shortest_repeat_degrees": 14.0, "k_mesh": [5, 2, 1], "crystals": ["Ti₃AlN is indexed in Pm-3m, with a = 4.105 Å, as DFT relaxed it. It started from the Materials Project's entry mp-10675, which PET-MAD relaxed first."], "structure_relaxed_by_PET_MAD": {"cell_angstrom": [[4.105, 4.105, 0.0], [-8.209, 12.314, 0.0], [0.0, 0.0, 27.041]], "elements": ["Ti", "Ti", "Ti", "Ti", "Ti", "Al", "Al", "Al", "Al", "Al", "Ti", "Ti", "Ti", "Ti", "Ti", "Ti", "Ti", "Ti", "Ti", "Ti", "N", "N", "N", "N", "N", "Ti", "Ti", "Ti", "Ti", "Ti", "Al", "Al", "Al", "Al", "Al", "Ti", "Ti", "Ti", "Ti", "Ti", "Ti", "Ti", "Ti", "Ti", "Ti", "N", "N", "N", "N", "N", "Ag", "Ag", "Ag", "Ag", "Ag", "Ag", "Ag", "Ag", "Ag", "Ag", "Ag", "Ag", "Ag", "Ag", "Ag", "Ag", "Ag", "Ag", "Ag", "Ag", "Ag", "Ag", "Ag", "Ag", "Ag", "Ag", "Ag", "Ag", "Ag", "Ag", "Ag", "Ag", "Ag", "Ag", "Ag", "Ag", "Ag", "Ag", "Ag", "Ag", "Ag", "Ag", "Ag", "Ag", "Ag", "Ag", "Ag", "Ag"], "positions_angstrom": [[-2.052, 10.262, 5.5], [-6.157, 10.262, 5.5], [2.052, 2.053, 5.5], [2.052, 6.157, 5.5], [-2.052, 6.157, 5.5], [-4.104, 8.21, 5.521], [-4.104, 12.315, 5.521], [0.0, 0.001, 5.521], [0.0, 4.105, 5.521], [0.0, 8.21, 5.521], [-2.052, 8.209, 7.528], [-2.052, 12.314, 7.528], [-6.157, 12.314, 7.528], [2.052, 4.105, 7.528], [-2.052, 4.105, 7.528], [-4.105, 10.262, 7.528], [-4.105, 14.366, 7.528], [-0.0, 2.052, 7.528], [0.0, 6.157, 7.528], [-4.105, 6.157, 7.528], [-2.052, 10.262, 7.528], [-6.157, 10.262, 7.528], [2.052, 2.052, 7.528], [2.052, 6.157, 7.528], [-2.052, 6.157, 7.528], [-2.034, 10.271, 9.585], [-6.205, 10.292, 9.595], [2.035, 2.068, 9.611], [2.057, 6.145, 9.617], [-2.018, 6.11, 9.6], [-4.08, 8.238, 9.678], [-4.111, 12.307, 9.646], [-0.011, 0.007, 9.603], [0.004, 4.096, 9.601], [-0.004, 8.208, 9.638], [-1.861, 8.224, 11.764], [-1.963, 12.338, 11.729], [-6.593, 12.285, 11.843], [2.507, 4.146, 11.882], [-2.425, 4.043, 11.861], [-4.099, 10.39, 11.743], [-4.163, 14.043, 11.839], [0.041, 2.517, 11.881], [-0.034, 5.683, 11.875], [-4.08, 6.293, 11.739], [-2.045, 10.263, 11.665], [-6.21, 10.303, 11.669], [-6.185, 14.382, 11.66], [2.059, 6.138, 11.668], [-2.009, 6.105, 11.666], [-0.554, 11.888, 14.197], [0.041, 9.024, 14.234], [-7.433, 18.714, 14.463], [-4.712, 17.981, 14.437], [-4.052, 15.34, 14.332], [-3.437, 12.473, 14.201], [1.455, 13.893, 14.354], [2.108, 11.092, 14.377], [-5.352, 20.715, 14.386], [-2.71, 20.092, 14.415], [-1.97, 17.369, 14.439], [-1.36, 14.56, 14.35], [-0.15, 13.406, 16.743], [0.515, 10.665, 16.726], [-6.985, 20.273, 16.794], [-4.248, 19.563, 16.819], [-3.552, 16.82, 16.813], [-2.893, 14.07, 16.731], [-2.188, 11.365, 16.711], [2.584, 12.725, 16.752], [-4.943, 22.307, 16.8], [-6.298, 17.517, 16.82], [-1.5, 18.89, 16.794], [-0.821, 16.131, 16.763], [0.342, 14.965, 19.188], [1.026, 12.228, 19.188], [1.71, 9.492, 19.188], [-3.763, 21.122, 19.188], [-3.079, 18.385, 19.188], [-2.395, 15.649, 19.188], [-1.711, 12.912, 19.188], [-1.027, 10.176, 19.188], [-0.343, 7.439, 19.188], [-5.816, 19.069, 19.188], [-5.131, 16.333, 19.188], [-4.447, 13.596, 19.188], [-0.571, 11.772, 21.541], [0.114, 9.036, 21.541], [-7.412, 18.613, 21.541], [-4.675, 17.929, 21.541], [-3.991, 15.193, 21.541], [-3.307, 12.456, 21.541], [1.482, 13.824, 21.541], [2.166, 11.088, 21.541], [-5.359, 20.666, 21.541], [-2.623, 19.982, 21.541], [-1.939, 17.245, 21.541], [-1.255, 14.509, 21.541]]}, "structure_relaxed_by_DFT": {"cell_angstrom": [[4.105, 4.105, 0.0], [-8.209, 12.314, 0.0], [0.0, 0.0, 27.041]], "elements": ["Ti", "Ti", "Ti", "Ti", "Ti", "Al", "Al", "Al", "Al", "Al", "Ti", "Ti", "Ti", "Ti", "Ti", "Ti", "Ti", "Ti", "Ti", "Ti", "N", "N", "N", "N", "N", "Ti", "Ti", "Ti", "Ti", "Ti", "Al", "Al", "Al", "Al", "Al", "Ti", "Ti", "Ti", "Ti", "Ti", "Ti", "Ti", "Ti", "Ti", "Ti", "N", "N", "N", "N", "N", "Ag", "Ag", "Ag", "Ag", "Ag", "Ag", "Ag", "Ag", "Ag", "Ag", "Ag", "Ag", "Ag", "Ag", "Ag", "Ag", "Ag", "Ag", "Ag", "Ag", "Ag", "Ag", "Ag", "Ag", "Ag", "Ag", "Ag", "Ag", "Ag", "Ag", "Ag", "Ag", "Ag", "Ag", "Ag", "Ag", "Ag", "Ag", "Ag", "Ag", "Ag", "Ag", "Ag", "Ag", "Ag", "Ag", "Ag", "Ag"], "positions_angstrom": [[-2.052, 10.262, 5.5], [-6.157, 10.262, 5.5], [2.052, 2.053, 5.5], [2.052, 6.157, 5.5], [-2.052, 6.157, 5.5], [-4.104, 8.21, 5.521], [-4.104, 12.315, 5.521], [0.0, 0.001, 5.521], [0.0, 4.105, 5.521], [0.0, 8.21, 5.521], [-2.052, 8.209, 7.528], [-2.052, 12.314, 7.528], [-6.157, 12.314, 7.528], [2.052, 4.105, 7.528], [-2.052, 4.105, 7.528], [-4.105, 10.262, 7.528], [-4.105, 14.366, 7.528], [0.0, 2.052, 7.528], [0.0, 6.157, 7.528], [-4.105, 6.157, 7.528], [-2.052, 10.262, 7.528], [-6.157, 10.262, 7.528], [2.052, 2.052, 7.528], [2.052, 6.157, 7.528], [-2.052, 6.157, 7.528], [-2.024, 10.267, 9.561], [-6.229, 10.306, 9.569], [2.033, 2.066, 9.585], [2.051, 6.147, 9.59], [-2.013, 6.097, 9.572], [-4.09, 8.232, 9.626], [-4.112, 12.298, 9.601], [-0.019, 0.009, 9.564], [0.004, 4.093, 9.557], [-0.008, 8.205, 9.588], [-1.814, 8.213, 11.747], [-1.973, 12.326, 11.65], [-6.632, 12.26, 11.854], [2.52, 4.173, 11.87], [-2.497, 3.999, 11.857], [-4.12, 10.394, 11.708], [-4.206, 13.987, 11.831], [0.056, 2.525, 11.862], [-0.072, 5.664, 11.869], [-4.082, 6.323, 11.696], [-2.059, 10.236, 11.667], [-6.248, 10.295, 11.648], [-6.197, 14.381, 11.638], [2.05, 6.135, 11.651], [-2.026, 6.076, 11.634], [-0.567, 11.89, 14.148], [0.025, 9.024, 14.195], [-7.454, 18.718, 14.399], [-4.716, 17.963, 14.378], [-4.07, 15.333, 14.28], [-3.442, 12.462, 14.163], [1.434, 13.88, 14.272], [2.095, 11.087, 14.311], [-5.362, 20.702, 14.326], [-2.732, 20.089, 14.35], [-1.974, 17.357, 14.388], [-1.372, 14.564, 14.284], [-0.147, 13.402, 16.668], [0.519, 10.663, 16.643], [-6.974, 20.27, 16.704], [-4.244, 19.554, 16.73], [-3.548, 16.814, 16.734], [-2.894, 14.072, 16.64], [-2.189, 11.362, 16.614], [2.588, 12.724, 16.674], [-4.94, 22.302, 16.719], [-6.298, 17.514, 16.727], [-1.502, 18.892, 16.704], [-0.818, 16.126, 16.693], [0.35, 14.965, 19.05], [1.034, 12.228, 19.05], [1.718, 9.492, 19.05], [-3.755, 21.122, 19.05], [-3.07, 18.385, 19.05], [-2.386, 15.649, 19.05], [-1.702, 12.912, 19.05], [-1.018, 10.176, 19.05], [-0.334, 7.439, 19.05], [-5.807, 19.069, 19.05], [-5.123, 16.333, 19.05], [-4.439, 13.596, 19.05], [-0.562, 11.772, 21.403], [0.122, 9.036, 21.403], [-7.403, 18.613, 21.403], [-4.667, 17.929, 21.403], [-3.983, 15.193, 21.403], [-3.298, 12.456, 21.403], [1.49, 13.824, 21.403], [2.174, 11.088, 21.403], [-5.351, 20.666, 21.403], [-2.614, 19.982, 21.403], [-1.93, 17.245, 21.403], [-1.246, 14.509, 21.403]]}, "run_times": ["search of a film's placings with PET-MAD (98 atoms): 93 s on 16 vCPUs (AMD EPYC).", "r²SCAN+rVV10 relaxation of a slab, 5 runs (48 to 98 atoms): 101 to 363 s each on 16 vCPUs (AMD EPYC, Intel Xeon)."]}